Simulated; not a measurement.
{"formula": "ScRh3", "space_group": "Pm-3m", "property": "relaxed structure and ground state", "method": {"name": "PBE", "program": "dft", "in_general": "The crystal is relaxed with density functional theory in a plane-wave PAW code, using PBE, a GGA functional, with spin. DFT starts from a learned potential's guess (PET-MAD or PET-OMat) where that lies near the starting structure, and from the starting structure too where the guess goes far. A few collinear magnetic orders are tried wherever a moment survives, and the relaxation keeps the starting symmetry unless such an order lowers it. All this is at 0 K, for perfectly ordered crystals, without zero-point energy, spin–orbit coupling, a Hubbard U or long-range dispersion forces."}, "structure": {"cell": {"a": 3.926}, "sites": [["Sc", "1a", 0, 0, 0], ["Rh", "3c", 0, 0.5, 0.5]], "relaxed_in": "PBE", "starting_structure": "a measured one from the Crystallography Open Database", "before_relaxation": {"space_group": "Pm-3m", "cell": {"a": 3.9}, "sites": [["Sc", "1a", 0, 0, 0], ["Rh", "3c", 0, 0.5, 0.5]]}}, "values": {"volume_Å3_per_atom": 15.13, "density_g_per_cm3": 9.71, "formation_energy_eV_per_atom": -0.6, "band_gap_eV": 0.0, "magnetic_order": "none"}, "measured": ["Measured at an unlisted temperature: a = 3.900 Å (Dwight et al., Acta Crystallographica 14, 75, 1961; COD 2310176). The relaxed volume is 2.0% larger."], "notes_on_the_results": {"notes": ["Relaxed ScRh₃: space group Pm-3m, 4 atoms in the primitive cell, 15.13 Å³ per atom, 9.71 g/cm³", "Neighbours: Sc has 12 Rh at 2.78 Å [cuboctahedron]. Rh has 4 Sc at 2.78 Å and 8 Rh at 2.78 Å [cuboctahedron]. The shortest Sc–Sc distance is 3.93 Å.", "Formation energy: −0.600 eV per atom, from hcp Sc (space group P6_3/mmc) and fcc Rh (space group Fm-3m).", "Magnetism: no moments. No lower state came from starting with parallel or opposed spins.", "Band gap (PBE): none, so it is a metal. The density of states at the Fermi level, averaged over about 0.1 eV, is 1.01 per eV per atom."]}, "run_times": {"this_calculation": ["PBE single point, 11 runs: from 5 s (4 atoms, 500 k-points, spin-polarised, light settings) to 18 s (8 atoms, 7×7×7 k-mesh, spin-polarised, light settings) on 4 vCPUs (Intel Xeon), summing to 1.7 min.", "PBE relaxation, 2 runs (4 atoms, 5 steps): 15 s (686 k-points) and 17 s (3,456 k-points) on 4 vCPUs (Intel Xeon).", "PBE single point with band energies (4 atoms, 686 k-points, bands at 140 k-points): 22 s on 4 vCPUs (Intel Xeon).", "Together these used 10 vCPU-minutes."]}}